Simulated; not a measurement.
{"material": "P2₁/m TaSe₃(001) on Fm-3m Ag(110)", "family": "joints between two conductors", "design": {"substrate": "Ag", "film": "TaSe3", "fit": 1}, "method": "One abrupt interface between two stoichiometric slabs in vacuum, at 0 K, with the film strained to the substrate. Indices are on the axes of each space group's standard setting. Each crystal was relaxed beforehand in r²SCAN+rVV10 in VASP. The learned potential PET-MAD ranked its faces and endings, and with D3 chose the arrangement, and but for magnetic metals and some other magnets set the film's thinning and inner displacements and each slab's far face, which DFT holds as they are. r²SCAN+rVV10 in our DFT code (PAW, 480 eV, dipole correction) relaxed up to 6 Å on each side of the interface, and the same atoms of each slab alone, for up to three pairs of endings. The values are those of the pair with the highest work of separation less the cost of its two cuts, which is the potential's less what the bare slabs gain in DFT.", "check_against_measurements": {"summary": "The works were compared with published values for 30 pairs. The 6 pairs of solid elements, whose values rest on estimated surface energies, were 0.27 J/m² off (root mean square), but the 24 of a metal on a carbide, nitride or boride, mostly measured as liquid drops and then raised by 28% (the median by which the solid metals' calculated surface energies exceed their liquids' measured surface tensions), were 1.3 J/m² too high on average, and their differences hardly beat predicting none (1.15 against 1.26 J/m²). The work functions of 41 faces, nearly all of elements, were 0.31 eV off, and 0.11 eV too low on average. Works between other compounds, and the distance, are unchecked. About a fifth of the library was added after this comparison: most of its magnets, ordered alloys and semimetals, every crystal of over 24 atoms, and those with Pr, Nd or a noble gas.", "properties": {"work of separation": {"bar": "missed, with an error in a change of 1.18 J/m², against a bar of 0.45 and 1.44 for predicting no change", "least_change_taken_as_resolved": "1.45 J/m²"}, "contact potential": {"bar": "missed, with an error in a change of 0.41 eV, against a bar of 0.30 and 0.82 for predicting no change", "least_change_taken_as_resolved": "0.45 eV"}}}, "warnings": ["Nothing tests how far the two crystals would react in time, or whether this interface could be grown. Other faces, endings or oxygen contents can give very different values."], "substrate": {"formula": "Ag", "space_group": "Fm-3m", "lattice_lengths_A": [4.083, 4.083, 4.083], "face": "(110)", "cells_in_the_ending": 1, "outer_planes_before_relaxing": "Ag, Ag at 1.4 Å, Ag at 2.9 Å", "bare_work_function_eV": 4.23}, "film": {"formula": "TaSe3", "space_group": "P2_1/m", "lattice_lengths_A": [9.876, 3.516, 10.539], "face": "(001)", "cells_in_the_ending": 1, "outer_planes_before_relaxing": "Se, Se₂ at 0.6 Å, Ta at 1.1 Å, Ta at 2.5 Å", "on_the_relaxed_bare_face": "each element's outermost atom lies at a depth of 0.0 Å for Se and 1.5 Å for Ta", "note": "The lattice lengths are the unstrained crystal's, and the bare levels the strained film's.", "bare_work_function_eV": 5.69}, "fit": "2 cells of TaSe₃(001) on 6 of Ag(110), with [010] along [1-1-1], in 70.7 Å² and 112 atoms; the film is strained by +1.3% and +0.6% in the plane and +0.5% along its normal", "values": {"work_of_separation_J_per_m2": 1.08, "shortest_distance_across_A": 2.57, "contact_potential_eV": 1.47}, "standard_errors": {}, "definitions": {"work_of_separation_J_per_m2": "The energy to part the interface into two relaxed slabs, with the film still strained.", "shortest_distance_across_A": "The shortest distance between an atom of the substrate and one of the film.", "contact_potential_eV": "The film's work function less the substrate's, on the bare faces that join."}, "search": ["the learned potential PET-MAD, with D3's dispersion, relaxed 32 placings, and has a work of separation of 1.15 J/m² for this one", "TaSe₃ ends, before relaxing and in one cell of its face, in Se, Se₂ at 0.6 Å, Ta at 1.1 Å, Ta at 2.5 Å"], "other_endings": [], "bonding": "shortest distance across 2.57 Å (Se–Ag, the film's atom first); contacts within 1.17 times their covalent radii and 0.7 Å of both atoms' shortest: Se–Ag 11.3 per nm² at 2.57–2.84 Å, Ta–Ag 2.8 per nm² at 3.31–3.36 Å", "structure": {"cell_A": [[5.774, 4.083, 0.0], [-5.774, 8.165, 0.0], [0.0, 0.0, 44.8]], "symbols": "Ag Ag Ag Ag Ag Ag Ag Ag Ag Ag Ag Ag Ag Ag Ag Ag Ag Ag Ag Ag Ag Ag Ag Ag Ag Ag Ag Ag Ag Ag Ag Ag Ag Ag Ag Ag Ag Ag Ag Ag Ag Ag Ag Ag Ag Ag Ag Ag Se Se Se Ta Ta Se Se Se Se Se Se Ta Ta Se Se Se Se Se Se Ta Ta Se Se Se Se Se Se Ta Ta Se Se Se Se Se Se Ta Ta Se Se Se Se Se Se Ta Ta Se Se Se Se Se Se Ta Ta Se Se Se Se Se Se Ta Ta Se Se Se", "substrate_atoms": 48, "positions_from_the_learned_potential_A": [[-1.44, 6.12, 7.03], [-2.88, 4.08, 8.35], [-1.44, 6.12, 9.85], [-2.89, 4.08, 11.27], [-1.44, 6.13, 12.7], [-2.86, 4.09, 14.2], [-1.44, 6.16, 15.59], [-2.86, 4.15, 17.1], [-1.44, 10.21, 7.03], [-2.88, 8.17, 8.35], [-1.44, 10.21, 9.85], [-2.89, 8.17, 11.27], [-1.44, 10.2, 12.7], [-2.9, 8.15, 14.15], [-1.42, 10.16, 15.57], [-2.88, 8.15, 16.97], [1.44, 2.04, 7.03], [-5.77, 8.17, 8.35], [1.45, 2.04, 9.85], [0.0, 0.0, 11.27], [1.44, 2.03, 12.7], [-0.01, 12.24, 14.18], [1.42, 2.01, 15.58], [0.02, 12.21, 17.04], [1.44, 6.12, 7.03], [0.0, 4.08, 8.35], [1.45, 6.12, 9.85], [0.0, 4.08, 11.27], [1.45, 6.14, 12.71], [0.01, 4.09, 14.12], [1.48, 6.18, 15.61], [-0.04, 4.2, 16.87], [-4.33, 6.12, 7.03], [0.0, 8.17, 8.35], [-4.33, 6.12, 9.85], [0.0, 8.17, 11.27], [1.45, 10.2, 12.72], [0.01, 8.17, 14.16], [1.44, 10.19, 15.64], [0.02, 8.15, 17.07], [-1.44, 2.04, 7.03], [2.89, 4.08, 8.35], [-1.44, 2.04, 9.85], [2.89, 4.08, 11.27], [4.33, 6.12, 12.73], [2.88, 4.08, 14.15], [4.32, 6.12, 15.64], [2.88, 3.95, 16.94], [-3.02, 6.19, 37.77], [-4.79, 8.69, 36.98], [3.71, 5.85, 36.73], [0.63, 10.21, 36.31], [-0.11, 2.07, 35.0], [-3.13, 6.34, 34.65], [3.11, 6.7, 34.46], [-0.49, 11.79, 34.29], [-0.07, 2.01, 32.26], [-3.67, 7.11, 32.13], [2.6, 7.41, 31.86], [-0.45, 11.73, 31.55], [-1.18, 3.58, 30.16], [-4.24, 7.87, 29.83], [4.25, 5.08, 29.55], [2.2, 7.99, 29.06], [-0.99, 3.31, 27.36], [-3.05, 6.21, 26.86], [-0.32, 11.6, 26.59], [2.38, 7.72, 26.27], [-4.13, 7.74, 24.87], [-1.4, 3.89, 24.57], [4.87, 4.2, 24.28], [1.27, 9.29, 24.16], [-4.08, 7.64, 22.12], [-1.9, 4.58, 22.05], [4.32, 4.98, 21.83], [1.33, 9.17, 21.41], [0.57, 1.07, 20.19], [-2.52, 5.41, 19.63], [0.17, 10.8, 19.43], [4.1, 5.41, 18.82], [-0.14, 8.23, 37.77], [-1.91, 10.73, 36.98], [0.82, 3.81, 36.73], [-2.25, 8.17, 36.31], [2.77, 4.11, 35.0], [-0.24, 8.38, 34.65], [0.22, 4.66, 34.46], [-3.38, 9.75, 34.29], [2.81, 4.05, 32.26], [-0.79, 9.16, 32.13], [-0.29, 5.37, 31.86], [-3.34, 9.69, 31.55], [1.71, 5.62, 30.16], [-1.36, 9.91, 29.83], [1.36, 3.04, 29.55], [-0.69, 5.95, 29.06], [1.89, 5.35, 27.36], [-0.16, 8.25, 26.86], [-3.21, 9.55, 26.59], [-0.5, 5.68, 26.27], [-1.24, 9.78, 24.87], [1.49, 5.93, 24.57], [1.98, 2.15, 24.28], [-1.62, 7.25, 24.16], [-1.18, 9.7, 22.13], [0.99, 6.61, 22.1], [1.45, 2.88, 21.86], [-1.54, 7.14, 21.41], [3.46, 3.18, 20.19], [0.41, 7.42, 19.63], [-2.68, 8.78, 19.48], [1.17, 3.31, 18.96]], "relaxed_positions_A": [[-1.44, 6.12, 7.03], [-2.88, 4.08, 8.35], [-1.44, 6.12, 9.85], [-2.89, 4.08, 11.27], [-1.45, 6.13, 12.7], [-2.87, 4.1, 14.19], [-1.45, 6.16, 15.59], [-2.87, 4.15, 17.09], [-1.44, 10.21, 7.03], [-2.88, 8.17, 8.35], [-1.44, 10.21, 9.85], [-2.89, 8.17, 11.27], [-1.44, 10.2, 12.7], [-2.9, 8.15, 14.15], [-1.42, 10.17, 15.58], [-2.88, 8.16, 16.96], [1.44, 2.04, 7.03], [-5.77, 8.17, 8.35], [1.45, 2.04, 9.85], [0.0, 0.0, 11.27], [1.44, 2.04, 12.7], [-0.01, 12.24, 14.19], [1.42, 2.02, 15.58], [0.04, 12.23, 17.06], [1.44, 6.12, 7.03], [0.0, 4.08, 8.35], [1.45, 6.12, 9.85], [0.0, 4.08, 11.27], [1.45, 6.14, 12.71], [0.0, 4.09, 14.12], [1.48, 6.17, 15.62], [-0.05, 4.19, 16.87], [-4.33, 6.12, 7.03], [0.0, 8.17, 8.35], [-4.33, 6.12, 9.85], [0.0, 8.17, 11.27], [1.44, 10.19, 12.72], [0.01, 8.17, 14.16], [1.44, 10.2, 15.64], [0.01, 8.15, 17.05], [-1.44, 2.04, 7.03], [2.89, 4.08, 8.35], [-1.44, 2.04, 9.85], [2.89, 4.08, 11.27], [4.33, 6.12, 12.73], [2.88, 4.07, 14.16], [4.31, 6.12, 15.64], [2.89, 3.96, 16.94], [-3.03, 6.19, 37.78], [-4.8, 8.69, 36.99], [3.7, 5.85, 36.74], [0.63, 10.21, 36.32], [-0.12, 2.07, 35.01], [-3.13, 6.34, 34.66], [3.11, 6.7, 34.47], [-0.49, 11.79, 34.3], [-0.08, 2.01, 32.27], [-3.68, 7.11, 32.14], [2.59, 7.41, 31.87], [-0.46, 11.73, 31.56], [-1.18, 3.58, 30.17], [-4.25, 7.86, 29.84], [4.24, 5.08, 29.56], [2.2, 7.99, 29.07], [-1.0, 3.31, 27.37], [-3.05, 6.21, 26.87], [-0.33, 11.59, 26.6], [2.38, 7.72, 26.28], [-4.13, 7.74, 24.88], [-1.4, 3.89, 24.58], [4.86, 4.19, 24.28], [1.26, 9.29, 24.17], [-4.06, 7.62, 22.12], [-1.91, 4.58, 22.05], [4.33, 4.96, 21.81], [1.34, 9.16, 21.38], [0.57, 1.05, 20.15], [-2.53, 5.42, 19.6], [0.17, 10.8, 19.4], [4.08, 5.42, 18.84], [-0.14, 8.23, 37.78], [-1.91, 10.73, 36.99], [0.82, 3.81, 36.74], [-2.26, 8.17, 36.32], [2.77, 4.11, 35.01], [-0.25, 8.38, 34.66], [0.22, 4.66, 34.47], [-3.38, 9.75, 34.3], [2.81, 4.05, 32.27], [-0.79, 9.16, 32.14], [-0.29, 5.37, 31.87], [-3.34, 9.69, 31.56], [1.7, 5.62, 30.17], [-1.36, 9.91, 29.84], [1.36, 3.04, 29.56], [-0.69, 5.94, 29.07], [1.89, 5.35, 27.37], [-0.17, 8.25, 26.87], [-3.21, 9.55, 26.6], [-0.51, 5.68, 26.28], [-1.24, 9.78, 24.88], [1.48, 5.93, 24.58], [1.98, 2.15, 24.28], [-1.62, 7.24, 24.17], [-1.18, 9.68, 22.12], [0.99, 6.61, 22.09], [1.46, 2.87, 21.83], [-1.54, 7.14, 21.38], [3.47, 3.18, 20.16], [0.41, 7.43, 19.61], [-2.69, 8.78, 19.46], [1.17, 3.33, 18.96]], "largest_force_eV_per_A": 0.05}, "run_times": ["structure search with the learned potential PET-MAD and D3 (112 atoms): 189 s on 16 vCPUs (AMD EPYC).", "r²SCAN+rVV10 relaxation of a slab in our DFT code, 3 runs (48 to 112 atoms): 21 to 152 s each on 16 vCPUs (AMD EPYC, Intel Xeon).", "r²SCAN+rVV10 single point of a slab in our DFT code, 3 runs (48 to 112 atoms): 127 to 550 s each on 16 vCPUs (AMD EPYC)."]}